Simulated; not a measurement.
{"series": "recombinative desorption, as the site's atoms change (reaction: I* + H* → HI(g); crystal: Si; face: (110); cover of the other sites: H; site: two top atoms that face each other across a trough)", "what_changes": "the site's atoms", "about": "These values are gathered from the members' own records, and the series may have further members that aren't given here. A pair of members is compared in the methods that have both. The methods disagree on it if two put it in opposite orders, each by more than any stated margin, and it's otherwise too close to tell if one is within that margin. Signs are counted likewise. A percentage is null where the mean size is within the margin. Agreement between methods doesn't show that they're right.", "quantities": [{"quantity": "the largest rise on the whole way from the reactants to the products, any desorption included, in eV", "methods_and_checks": ["Plane-wave PAW DFT on slabs in the DFT code, with no zero-point terms. A learned potential proposed the structures, r²SCAN+rVV10 converged them, and any other method is a single point on those. This sort of step missed our check against measurements. Against 6 measured barriers to the desorption of H₂ from Si, Ge and diamond, and of HCl and HBr from Ge, with zero-point terms added and the lowest of our mechanisms for each, r²SCAN+rVV10 was off by 0.33 eV on average (15% of their mean size), and too high in 4. On the same structures the error was 0.34 eV (15%) in HSE06-D3(BJ), 0.43 eV (19%) in rev-vdW-DF2, 0.49 eV (21%) in RPBE. Of 8 differences over 0.3 eV between those cases, r²SCAN+rVV10 had the right sign in 8, and was off by 0.63 eV (39%) on average. Most of the references rest on desorption peaks with an assumed prefactor, and are uncertain by about 15%. The largest misses, on diamond, are each for one mechanism. RPBE has no dispersion term, so can put a state that dispersion binds, as it does a large adsorbed molecule, far too high. The methods' agreement is therefore also counted without it."], "members": [{"member": "at two top atoms that face each other across a trough (Ge–I and Ge–H)", "note": "No saddle was found.", "r²SCAN+rVV10": 2.66, "HSE06-D3(BJ)": 2.83, "rev-vdW-DF2": 2.53, "RPBE": 2.0}, {"member": "at two top atoms that face each other across a trough (Si–I and Ge–H)", "note": "No saddle was found.", "r²SCAN+rVV10": 2.89, "HSE06-D3(BJ)": 3.06, "rev-vdW-DF2": 2.79, "RPBE": 2.24}, {"member": "at two top atoms that face each other across a trough (Si–I and Si–H)", "note": "No saddle was found.", "r²SCAN+rVV10": 3.17, "HSE06-D3(BJ)": 3.32, "rev-vdW-DF2": 3.11, "RPBE": 2.57}], "agreement": {"margin": 0.03, "all methods but RPBE": {"on_each_member's_sign": {"agree": 3, "disagree": 0}, "on_each_pair's_order": {"agree": 3, "disagree": 0}}, "all methods": {"on_each_member's_sign": {"agree": 3, "disagree": 0}, "on_each_pair's_order": {"agree": 3, "disagree": 0}}, "HSE06-D3(BJ) against r²SCAN+rVV10": {"on_each_member's_sign": {"agree": 3, "disagree": 0}, "on_each_pair's_order": {"agree": 3, "disagree": 0}, "mean_difference": 0.163, "mean_absolute_difference_as_percent_of_the_mean_size": 5.6, "mean_absolute_difference_in_changes_between_members_as_percent_of_their_mean_size": 3.9}, "rev-vdW-DF2 against r²SCAN+rVV10": {"on_each_member's_sign": {"agree": 3, "disagree": 0}, "on_each_pair's_order": {"agree": 3, "disagree": 0}, "mean_difference": -0.0967, "mean_absolute_difference_as_percent_of_the_mean_size": 3.3, "mean_absolute_difference_in_changes_between_members_as_percent_of_their_mean_size": 13.7}, "RPBE against r²SCAN+rVV10": {"on_each_member's_sign": {"agree": 3, "disagree": 0}, "on_each_pair's_order": {"agree": 3, "disagree": 0}, "mean_difference": -0.637, "mean_absolute_difference_as_percent_of_the_mean_size": 21.9, "mean_absolute_difference_in_changes_between_members_as_percent_of_their_mean_size": 11.8}}}, {"quantity": "the reaction energy, in eV", "methods_and_checks": ["Plane-wave PAW DFT on slabs in the DFT code, with no zero-point terms. A learned potential proposed the structures, r²SCAN+rVV10 converged them, and any other method is a single point on those. This sort of step missed our check against measurements. Against 6 measured barriers to the desorption of H₂ from Si, Ge and diamond, and of HCl and HBr from Ge, with zero-point terms added and the lowest of our mechanisms for each, r²SCAN+rVV10 was off by 0.33 eV on average (15% of their mean size), and too high in 4. On the same structures the error was 0.34 eV (15%) in HSE06-D3(BJ), 0.43 eV (19%) in rev-vdW-DF2, 0.49 eV (21%) in RPBE. Of 8 differences over 0.3 eV between those cases, r²SCAN+rVV10 had the right sign in 8, and was off by 0.63 eV (39%) on average. Most of the references rest on desorption peaks with an assumed prefactor, and are uncertain by about 15%. The largest misses, on diamond, are each for one mechanism. RPBE has no dispersion term, so can put a state that dispersion binds, as it does a large adsorbed molecule, far too high. The methods' agreement is therefore also counted without it."], "members": [{"member": "at two top atoms that face each other across a trough (Ge–I and Ge–H)", "r²SCAN+rVV10": 2.66, "HSE06-D3(BJ)": 2.83, "rev-vdW-DF2": 2.53, "RPBE": 2.0}, {"member": "at two top atoms that face each other across a trough (Si–I and Ge–H)", "r²SCAN+rVV10": 2.89, "HSE06-D3(BJ)": 3.06, "rev-vdW-DF2": 2.79, "RPBE": 2.24}, {"member": "at two top atoms that face each other across a trough (Si–I and Si–H)", "r²SCAN+rVV10": 3.17, "HSE06-D3(BJ)": 3.32, "rev-vdW-DF2": 3.11, "RPBE": 2.57}], "agreement": {"margin": 0.03, "all methods but RPBE": {"on_each_member's_sign": {"agree": 3, "disagree": 0}, "on_each_pair's_order": {"agree": 3, "disagree": 0}}, "all methods": {"on_each_member's_sign": {"agree": 3, "disagree": 0}, "on_each_pair's_order": {"agree": 3, "disagree": 0}}, "HSE06-D3(BJ) against r²SCAN+rVV10": {"on_each_member's_sign": {"agree": 3, "disagree": 0}, "on_each_pair's_order": {"agree": 3, "disagree": 0}, "mean_difference": 0.163, "mean_absolute_difference_as_percent_of_the_mean_size": 5.6, "mean_absolute_difference_in_changes_between_members_as_percent_of_their_mean_size": 3.9}, "rev-vdW-DF2 against r²SCAN+rVV10": {"on_each_member's_sign": {"agree": 3, "disagree": 0}, "on_each_pair's_order": {"agree": 3, "disagree": 0}, "mean_difference": -0.0967, "mean_absolute_difference_as_percent_of_the_mean_size": 3.3, "mean_absolute_difference_in_changes_between_members_as_percent_of_their_mean_size": 13.7}, "RPBE against r²SCAN+rVV10": {"on_each_member's_sign": {"agree": 3, "disagree": 0}, "on_each_pair's_order": {"agree": 3, "disagree": 0}, "mean_difference": -0.637, "mean_absolute_difference_as_percent_of_the_mean_size": 21.9, "mean_absolute_difference_in_changes_between_members_as_percent_of_their_mean_size": 11.8}}}]}